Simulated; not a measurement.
{"formula": "SiTe2", "space_group": "I-42d", "property": "band gap", "method": {"name": "HSE06, without phonons or spin–orbit coupling, but for the values that name the coupling", "program": "dft", "known_error": "In our tests on 150 semiconductors to which it gave 1 to 4 eV, HSE06 missed the measured gap by 0.3 eV on average, and was up to about 1 eV too narrow in ionic ones."}, "notes": ["HSE06's band edges were sought on its k-mesh, at points where the ground state's bands lie at or near their edges, and where its own levels pointed to a narrower gap. So a place that symmetry doesn't fix is usually taken from those bands, and is only rough.", "The change that spin–orbit coupling makes to the gap is from HSE06 made self-consistent with it.", "In our tests on 16 gaps under 4 eV, HSE06 with the coupling was 0.2 eV narrower than measured on average, and it can be 1 eV narrower in an ionic crystal.", "Coordinates of k are in the reciprocal axes of the conventional cell."], "values": {"band_gap_eV": 1.56, "gap_type": "indirect", "valence_top_at": "Γ", "conduction_bottom_at": "near k = (0, 0, 0.9)", "least_direct_gap_eV": 2.15, "least_direct_gap_at": "Γ", "band_gap_with_spin_orbit_eV": 1.36, "least_direct_gap_with_spin_orbit_eV": 1.95}, "structure": {"cell": {"a": 6.337, "c": 9.912}, "sites": [["Si", "4a", 0, 0, 0], ["Te", "8d", 0.2403, 0.25, 0.125]], "relaxed_in": "r²SCAN+rVV10", "starting_structure": "a calculated one from the Open Quantum Materials Database"}, "ground_state": {"method": "r²SCAN+rVV10", "program": "dft", "energy_above_hull_meV_per_atom": 3, "band_gap_eV": 1.17, "band_gap_with_spin_orbit_eV": 1.0, "magnetic_order": "none"}, "run_times": {"this_property": ["HSE06 single point with band energies, 2 runs (6 atoms): 11 s (16 k-points, bands at 2 k-points) and 25 s (75 k-points, bands at 4 k-points) on 16 vCPUs (AMD EPYC).", "HSE06+SOC single point with band energies (6 atoms, 16 k-points, bands at 2 k-points): 64 s on 16 vCPUs (AMD EPYC).", "Together these used 27 vCPU-minutes."]}}